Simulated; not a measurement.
{"formula": "FrLi(NH2)2", "space_group": "P6_222", "property": "spin–orbit splittings at the band edges", "method": {"name": "r²SCAN with spin–orbit coupling", "program": "dft", "known_error": "In our tests on 11 semiconductors with no atom heavier than tellurium, r²SCAN's split-off energies were typically 5% under the measured ones (in Carrier and Wei, arXiv:cond-mat/0403409), while its gaps are usually too narrow, and its spin splittings have had only one test against measurement (Sakano et al., arXiv:1205.3005)."}, "notes": ["The bands, and so the gap, were made self-consistent with spin–orbit coupling, with no atom moved.", "The remaining notes are on the crystal's structure and ground state.", "Nearly all the compounds of Fr from which the hull is built are copies of like elements' compounds, so a missing competing phase is likelier than usual.", "The gap in r²SCAN is typically 20 to 30% too narrow, by our tests."], "structure": {"cell": {"a": 6.431, "c": 8.409}, "sites": [["Fr", "3c", 0.5, 0, 0], ["Li", "3b", 0, 0, 0.5], ["N", "6i", 0.1414, 0.2828, 0], ["H", "12k", 0.0933, 0.397, 0.0504]], "relaxed_in": "r²SCAN", "starting_structure": "a guess, made by putting other elements into another crystal's structure, with its cell estimated from like compounds, by learned potentials and a fit to DFT's volumes"}, "values": {"r²SCAN_gap_without_the_coupling_eV": 2.43, "r²SCAN_gap_with_the_coupling_eV": 2.42, "valence_top_at": "Γ", "conduction_bottom_at": "Γ", "valence_spin_splitting_meV": 2, "valence_spin_splitting_coefficient_α_eV_Å": 0.1, "conduction_spin_splitting_meV": 0, "conduction_spin_splitting_coefficient_α_eV_Å": "under 0.05"}, "ground_state": {"method": "r²SCAN", "program": "dft", "energy_above_hull_meV_per_atom": 0, "magnetic_order": "none"}, "notes_on_the_results": {"notes": ["Without the coupling, neither edge is a threefold level that lies clear of the other bands, so no split-off energy is given.", "Spins at the valence edge: the band's two branches lie 1.6 meV apart. The edge lies 0.008 Å⁻¹ from Γ, where time reversal makes them meet, and under 1 meV higher than the band there. Near Γ they part by 2αk, with a linear coefficient α of 0.10 eV Å along [0 0 1] and next to nothing across it. The spins keep mostly to one axis, along [0 0 1]. Their component along it makes up 100% of their squared length, with each direction of k weighted by its splitting squared. Rashba's pattern makes up 0% of the spins' squared length, with the same weights.", "Spins at the conduction edge: the band's two branches lie within 1 meV of each other. Near Γ they have no splitting that is linear in k, or one with a coefficient under 0.05 eV Å. The fit gives about 0.005, which is too small to be resolved here."]}, "run_times": {"this_property": ["r²SCAN+SOC single point with band energies (24 atoms, 48 k-points, with a search for the band edges over many further k-points): 3.5 min on 16 vCPUs (Intel Xeon)."]}}